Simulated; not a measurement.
{"formula": "Fe2B7", "space_group": "Pbam", "property": "relaxed structure and formation energy", "method": {"name": "r²SCAN", "program": "dft", "known_error": "On magnetic metals in our tests, it missed measured formation enthalpies by 0.08 eV per atom and volumes by 2% on average."}, "notes": ["A learned potential took the relaxation's first steps, and DFT finished it. No distortion of lower symmetry was looked for, except any that an order of spins or orbitals brings, so the crystal may be unstable against one.", "The hull is built from a list of measured and predicted phases of these elements, in the same method. Most of those were relaxed by a learned potential and then loosely by DFT, which in a few left the potential's cell as it was.", "In our tests the cohesive energies of 22 transition metals missed by 0.4 eV per atom on average, and a compound carries its elements' errors in proportion.", "The states at the Fermi level are averaged over about 0.1 eV.", "A label such as Fe1 counts that element's sites, in the structure's order.", "The measured crystal that matches it was made under high pressure, and may be only metastable at normal pressure.", "The formation energy is relative to ferromagnetic bcc Fe and α-rhombohedral B.", "Our list of phases has no other structure of this formula, so none was compared.", "r²SCAN puts the magnetic metals Cr, Fe and Co too low in energy beside many of their compounds, so one that has been made can seem unstable, most of all where that element is among its competing phases. In our tests, the formation energies of CoSb, Co₂P, Zr₂Co, HfCo₂, FeGe, FeSi and Cr₃Si lay about 0.1 to 0.2 eV per atom above measured ones, but those of Pt's alloys with Cr or Fe (CrPt₃, FePt, FePt₃ and Fe₃Pt) lay about as far below.", "r²SCAN can give a metal moments that are too large, or that the real one lacks, and can choose the wrong order."], "caution": "Some of these results are doubtful; see the notes after them.", "values": {"formation_energy_eV_per_atom": -0.103, "energy_above_hull_meV_per_atom": 15, "cohesive_energy_eV_per_atom": 5.96, "band_gap_eV": 0.0, "states_at_fermi_level_per_eV_per_atom": 0.17, "unenhanced_sommerfeld_coefficient_mJ_per_K2_per_mol_of_atoms": 0.41, "density_g_per_cm3": 4.83, "volume_Å3_per_atom": 7.15, "magnetic_order": "antiferromagnetic", "kind_of_order_is_decided_in_this_method": false, "net_moment_μB_per_formula_unit": 0.0, "dimensions_of_bonding": 3, "is_polar": false, "nearest_neighbours_Å": {"B–B": 1.62, "Fe–B": 1.93}, "neighbours": {"Fe1 and Fe3": "12 B at 1.95 to 2.28 Å", "Fe2": "10 B at 2.06 to 2.28 Å and 3 Fe (1 at 2.59 and 2 at 2.60 Å)", "Fe4": "9 B at 1.93 to 2.27 Å and 4 Fe (2 at 2.60 and 2 at 2.87 Å) [3 more B at 2.70 to 2.76 Å]", "B1 and B2": "5 B at 1.67 to 1.90 Å and 2 Fe at 2.24 to 2.26 Å", "B3": "4 B (2 at 1.77, 1 at 1.79 and 1 at 2.01 Å) and 4 Fe (1 at 2.06, 2 at 2.12 and 1 at 2.21 Å)", "B4, B6 and B13": "5 B at 1.71 to 2.01 Å and 3 Fe at 2.11 to 2.23 Å", "B5, B10 and B14": "4 B at 1.62 to 1.91 Å and 3 Fe at 1.95 to 2.11 Å", "B7": "4 B (1 at 1.72 and 3 at 1.76 Å) and 3 Fe (1 at 2.11 and 2 at 2.24 Å)", "B8": "6 B at 1.81 to 1.87 Å and 2 Fe at 2.18 and 2.22 Å", "B9": "4 B at 1.67 to 1.82 Å and 4 Fe at 2.13 Å", "B11": "4 B (1 at 1.72, 2 at 1.77 and 1 at 1.88 Å) and 5 Fe (1 at 2.27 and 4 at 2.28 Å)", "B12": "4 B (1 at 1.62, 2 at 1.82 and 1 at 1.87 Å) and 3 Fe (1 at 1.93 and 2 at 2.14 Å)"}, "lowest_mixture_of_other_formulas": [{"formula": "B", "share_of_atoms": 0.556}, {"formula": "FeB", "space_group": "Cmcm", "share_of_atoms": 0.444, "formation_energy_eV_per_atom": -0.265, "structure_is_from": "the Materials Project"}], "energy_above_that_mixture_meV_per_atom": 15}, "structure": {"cell": {"a": 10.579, "b": 16.984, "c": 2.867}, "sites": [["Fe", "4g", 0.0319, 0.2216, 0], ["Fe", "4g", 0.11, 0.9667, 0], ["Fe", "4h", 0.1784, 0.6215, 0.5], ["Fe", "4h", 0.2336, 0.3843, 0.5], ["B", "4g", 0.0573, 0.5537, 0], ["B", "4g", 0.1004, 0.4451, 0], ["B", "4g", 0.1383, 0.838, 0], ["B", "4g", 0.1444, 0.7195, 0], ["B", "4g", 0.2078, 0.1792, 0], ["B", "4g", 0.2124, 0.2884, 0], ["B", "4g", 0.2116, 0.5222, 0], ["B", "4h", 0.0254, 0.3992, 0.5], ["B", "4h", 0.0375, 0.0478, 0.5], ["B", "4h", 0.0445, 0.7008, 0.5], ["B", "4h", 0.0534, 0.8685, 0.5], ["B", "4h", 0.1082, 0.302, 0.5], ["B", "4h", 0.124, 0.1403, 0.5], ["B", "4h", 0.194, 0.0367, 0.5]], "relaxed_in": "r²SCAN", "before_relaxation": {"source": "a measured one from the Crystallography Open Database", "space_group": "Pbam", "cell": {"a": 10.652, "b": 16.97, "c": 2.894}, "sites": [["Fe", "4g", 0.0327, 0.2217, 0], ["Fe", "4g", 0.1064, 0.9661, 0], ["Fe", "4h", 0.1794, 0.6216, 0.5], ["Fe", "4h", 0.2343, 0.3881, 0.5], ["B", "4g", 0.0577, 0.5556, 0], ["B", "4g", 0.0969, 0.4464, 0], ["B", "4g", 0.1362, 0.8396, 0], ["B", "4g", 0.1445, 0.72, 0], ["B", "4g", 0.2073, 0.1798, 0], ["B", "4g", 0.2102, 0.2901, 0], ["B", "4g", 0.2103, 0.5192, 0], ["B", "4h", 0.0233, 0.3996, 0.5], ["B", "4h", 0.0392, 0.0481, 0.5], ["B", "4h", 0.0431, 0.7002, 0.5], ["B", "4h", 0.0517, 0.8683, 0.5], ["B", "4h", 0.1096, 0.3039, 0.5], ["B", "4h", 0.1266, 0.1415, 0.5], ["B", "4h", 0.1962, 0.0333, 0.5]]}}, "measured": ["Measured at an unlisted temperature: a = 10.652 Å, b = 16.970 Å and c = 2.894 Å (Bykova et al., Journal of Solid State Chemistry, 2015; COD 1561766). That crystal was made under high pressure. The relaxed volume is 1.5% smaller. In the measured cell, the relaxed fractional coordinates put every atom within 0.07 Å of its measured place."], "notes_on_the_results": {"notes": ["The relaxed crystal is itself among the listed phases, one from the Materials Project, and the Materials Project or the COD lists a sample in its space group.", "The magnetic order is undecided, since the lowest states are too close to rank with confidence.", "Against the structure on which the magnetic orders were first compared, the lowest one's relaxation shifts atoms by up to 0.10 Å."]}, "run_times": {"relaxation_and_ground_state": ["The learned potential PET-OMat, first guess at the structure, which DFT may not use (72 atoms): 16 s on 4 vCPUs (Intel Xeon).", "r²SCAN single point, 108 runs: from 22 s (72 atoms, 96 k-points, light settings) to 36 min (144 atoms, 135 k-points, spin-polarised) on 16 vCPUs, summing to 7.0 h.", "r²SCAN relaxation, 9 runs: from 5.3 min (72 atoms, 84 k-points, 8 steps) to 1.7 h (144 atoms, 48 k-points, spin-polarised, 9 steps) on 16 vCPUs, summing to 4.1 h.", "r²SCAN relaxation (144 atoms, 48 k-points, spin-polarised, 12 steps): 4.6 h on 32 vCPUs (AMD EPYC).", "r²SCAN relaxation, with its SCF unconverged (144 atoms, 48 k-points, spin-polarised): 33 min on 16 vCPUs (AMD EPYC).", "r²SCAN single point with band energies (72 atoms, 216 k-points, bands at 150 k-points, spin-polarised): 12 min on 16 vCPUs (AMD EPYC).", "Together these used 338 vCPU-hours."]}}